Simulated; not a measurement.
{"material": "PtSn₄ on CdZnTe₂(110)", "family": "metallic compounds on III–V and II–VI semiconductors", "design": {"semiconductor": "CdZnTe2", "face": "(110)", "contact": "PtSn4"}, "name": "PtSn₄ on CdZnTe₂(110)", "semiconductor": "CdZnTe2", "semiconductor_face": "(110)", "contact": "PtSn4", "contact_structure": "relaxed from COD 1522862", "contact_space_group": "Ccce", "spin": "none, so any magnetic order is left out", "terminating_element": null, "segregated_element": null, "method": "Periodic cells of alternating semiconductor and contact, each with two interfaces and its own orientation of the contact, which takes the strain. The learned potential PET-MAD chose each cell's endings and arrangement. Our DFT code then relaxed all but the semiconductor's middle in r²SCAN (PAW, 480 eV). A barrier joins r²SCAN's Fermi level to the bulk's HSE06 band edges through the electrostatic potential in that middle, with spin–orbit coupling in the valence edge. It and the interface energy are means of the cell's two interfaces. The interface energy is against the bulk semiconductor and the strained contact, whose strain energy is the learned potential's, at the chemical potentials given, which are in the middle of any range that is left free, and against the pure element for any added atoms. That with no reservoir has each cell at the potentials that favour it least, of those that the two crystals allow with the difference between the two mixed elements held as given. A relaxation has settled once its forces are under 0.12 eV/Å and the next step promises under 0.03 eV, or once they are under 0.35 eV/Å and two steps have gained under 0.03 eV.", "check_against_measurements": {"summary": "This method failed its comparison with measurements on such contacts. Against 47 published barriers of cleanly laid contacts on III–V crystals, nearly all pure metals and two on an antimony-covered face, it was 0.30 eV off (root mean square), and 0.19 eV too low on average. The difference between two contacts on one crystal was 0.22 eV off, which is worse than the 0.17 eV of predicting none, though the difference between two semiconductors under one metal did beat that. These compounds, the ordered alloys and interface energies are unchecked. So these values are this method's, and aren't known to be a real contact's.", "properties": {}}, "notes": ["every interface is clean and at 0 K; the search lets the outer 3 to 4 Å of each crystal mix, which for a reactive metal can take up most or all of the contact, as that may be only 11 Å thick", "the search is short and can miss the lowest arrangement, and the barriers have no image lowering or band bending", "the k-mesh is shifted to leave out the zone's centre, so states at a band's very edge aren't sampled; a negative barrier means that the Fermi level lies in the band, and its size is rough", "VASP supplied the band edges' small steps from the k-mesh to the true extrema, and the spin–orbit shift", "the two mixed elements' chemical potentials differ as the energies of formation of CdTe and ZnTe do, or as nearly as the contact allows", "CdZnTe₂ is an ordered crystal, which stands for the alloy with equal parts", "a parent compound's calculated gap is 0.2 to 0.4 eV too narrow, so this crystal's is probably narrower than the real alloy's", "the comparison with measurements above has no II–VI crystal; in a separate one, electron barriers on ZnS, ZnTe and CdTe were nearly 0.4 eV too low"], "electron_barrier_eV": 0.7, "hole_barrier_eV": 0.78, "hse06_band_gap_eV": 1.48, "interface_energy_J_per_m2": 0.54, "interface_energy_with_no_reservoir_J_per_m2": 0.61, "values_are": "means over the cells", "cells_without_a_result": 0, "barrier_standard_error_eV": 0.07, "barrier_standard_error_is": "from the 0.14 eV by which such a contact's cells usually scatter", "chemical_potentials_against_the_elements_eV": {"Cd": -0.56, "Zn": -0.56, "Te": -0.56, "Pt": -0.8, "Sn": -0.2}, "cells": [{"contact_face": "(010)", "contact_strains_percent": [3.6, -0.9], "area_angstrom2": 85.5, "formula": "Cd21Pt12Sn47Te39Zn18", "electron_barrier_eV": 0.69, "hole_barrier_eV": 0.79, "interface_energy_J_per_m2": 0.48, "k_mesh": [4, 2, 1], "largest_force_eV_per_angstrom": 0.075, "relaxation_settled": true, "thickest_mixed_layer_angstrom": 0.0, "contact_atoms": 59, "contact_atoms_over_3.6_angstrom_from_the_semiconductors": 44, "structure_from_the_learned_potential": {"lattice_angstrom": [[0.0, 6.376, 0.0], [-13.403, 0.0, 0.0], [-0.742, 2.942, 46.633]], "species": ["Sn", "Sn", "Sn", "Sn", "Sn", "Sn", "Sn", "Sn", "Pt", "Pt", "Pt", "Pt", "Sn", "Sn", "Sn", "Sn", "Sn", "Sn", "Sn", "Sn", "Cd", "Te", "Cd", "Cd", "Te", "Te", "Te", "Zn", "Zn", "Te", "Te", "Zn", "Cd", "Te", "Te", "Cd", "Cd", "Te", "Zn", "Te", "Zn", "Te", "Zn", "Te", "Te", "Cd", "Te", "Cd", "Te", "Cd", "Zn", "Te", "Zn", "Te", "Zn", "Te", "Te", "Cd", "Te", "Cd", "Te", "Cd", "Zn", "Te", "Zn", "Te", "Zn", "Te", "Te", "Cd", "Te", "Cd", "Te", "Cd", "Zn", "Te", "Zn", "Te", "Zn", "Te", "Te", "Cd", "Te", "Cd", "Te", "Cd", "Zn", "Zn", "Te", "Zn", "Te", "Te", "Te", "Te", "Cd", "Te", "Cd", "Cd", "Sn", "Sn", "Sn", "Sn", "Sn", "Sn", "Sn", "Pt", "Pt", "Pt", "Pt", "Sn", "Sn", "Sn", "Sn", "Sn", "Sn", "Sn", "Sn", "Sn", "Sn", "Sn", "Sn", "Sn", "Sn", "Sn", "Sn", "Pt", "Pt", "Pt", "Pt", "Sn", "Sn", "Sn", "Sn", "Sn", "Sn", "Sn", "Sn"], "cartesian_positions_angstrom": [[-8.767, 1.726, -20.393], [-12.166, 3.038, -20.317], [-13.377, 6.144, -20.318], [-5.48, 3.017, -20.299], [-2.158, 1.876, -20.246], [-6.488, 6.052, -20.161], [-9.822, 5.014, -20.163], [-3.156, 5.118, -20.077], [-11.099, 0.836, -19.204], [-7.761, 3.83, -18.918], [-4.382, 0.941, -18.844], [-0.935, 3.959, -18.82], [-11.896, 5.092, -17.677], [-9.38, 2.049, -17.393], [-12.861, 1.93, -17.349], [-2.795, 2.57, -17.243], [-6.089, 2.423, -17.242], [-7.749, 5.806, -17.05], [-4.731, 5.337, -17.008], [-1.497, 5.877, -16.886], [-11.174, 3.008, -15.044], [-8.899, 4.788, -14.509], [-6.602, 3.062, -14.463], [-2.31, 3.086, -14.441], [-0.046, 4.825, -14.441], [-4.467, 4.912, -14.108], [-11.171, 1.485, -12.532], [-8.976, 6.352, -12.323], [-13.371, 6.368, -12.272], [-6.742, 1.433, -12.216], [-2.209, 1.443, -12.203], [-4.472, 0.09, -12.001], [-11.162, 3.11, -10.19], [-8.99, 4.921, -10.074], [-13.344, 4.917, -10.048], [-6.757, 3.219, -10.017], [-2.178, 3.226, -10.006], [-4.47, 4.874, -9.92], [-8.964, -0.006, -7.814], [-11.17, 1.492, -7.863], [-4.471, 0.031, -7.762], [-6.726, 1.458, -7.815], [-13.375, -0.001, -7.806], [-2.217, 1.456, -7.812], [-8.936, 4.912, -5.585], [-11.169, 3.188, -5.585], [-4.468, 4.912, -5.585], [-6.702, 3.188, -5.585], [-13.403, 4.912, -5.585], [-2.234, 3.188, -5.585], [-8.936, 0.0, -3.351], [-11.169, 1.464, -3.351], [-4.468, 0.0, -3.351], [-6.702, 1.464, -3.351], [-13.403, 0.0, -3.351], [-2.234, 1.464, -3.351], [-8.936, 4.912, -1.117], [-11.169, 3.188, -1.117], [-4.468, 4.912, -1.117], [-6.702, 3.188, -1.117], [-13.403, 4.912, -1.117], [-2.234, 3.188, -1.117], [-8.936, 0.0, 1.117], [-11.169, 1.464, 1.117], [-4.468, 0.0, 1.117], [-6.702, 1.464, 1.117], [-13.403, 0.0, 1.117], [-2.234, 1.464, 1.117], [-8.936, 4.912, 3.351], [-11.169, 3.188, 3.351], [-4.468, 4.912, 3.351], [-6.702, 3.188, 3.351], [-13.403, 4.912, 3.351], [-2.234, 3.188, 3.351], [-8.936, 0.0, 5.585], [-11.169, 1.464, 5.585], [-4.468, 0.0, 5.585], [-6.702, 1.464, 5.585], [-13.403, 0.0, 5.585], [-2.234, 1.464, 5.585], [-8.939, 4.874, 7.766], [-11.202, 3.198, 7.802], [-4.432, 4.905, 7.804], [-6.669, 3.2, 7.803], [-13.43, 4.915, 7.826], [-2.221, 3.132, 7.872], [-8.958, 0.016, 9.918], [-4.439, 0.014, 10.008], [-6.704, 1.422, 9.999], [-0.01, 0.002, 10.051], [-11.186, 1.452, 10.022], [-2.219, 1.48, 10.189], [-4.451, 4.76, 12.113], [-8.949, 4.999, 12.163], [-6.821, 3.136, 12.201], [-13.368, 4.833, 12.233], [-11.045, 3.094, 12.284], [-2.209, 3.017, 12.623], [-5.435, 5.663, 14.704], [-10.515, 1.702, 14.822], [-6.937, 2.022, 14.851], [-3.576, 1.747, 14.951], [-0.29, 2.38, 14.982], [-12.854, 5.863, 15.01], [-9.317, 4.726, 15.217], [-5.151, 3.568, 16.413], [-11.802, 3.782, 16.457], [-8.617, 0.633, 16.527], [-1.612, 0.631, 16.637], [-3.879, 5.789, 17.544], [-7.254, 4.801, 17.665], [-0.647, 4.781, 17.83], [-2.904, 2.741, 17.824], [-6.257, 1.471, 17.834], [-9.611, 2.766, 17.871], [-10.717, 5.911, 17.919], [-12.855, 1.648, 17.97], [-2.991, 5.847, 20.585], [-9.604, 5.875, 20.691], [-12.992, 4.78, 20.672], [-6.297, 4.775, 20.604], [-4.006, 2.679, 20.664], [-10.724, 2.689, 20.691], [-0.7, 1.573, 20.708], [-7.348, 1.598, 20.679], [-1.804, 3.732, 22.104], [-8.488, 3.72, 22.105], [-11.845, 0.538, 22.11], [-5.153, 0.545, 22.09], [-4.01, 4.791, 23.52], [-10.724, 4.762, 23.508], [-0.7, 5.894, 23.519], [-7.351, 5.864, 23.512], [-2.98, 1.61, 23.595], [-9.632, 1.579, 23.566], [-12.987, 2.673, 23.533], [-6.289, 2.683, 23.58]]}, "structure_relaxed_in_r2scan": {"lattice_angstrom": [[0.0, 6.376, 0.0], [-13.403, 0.0, 0.0], [-0.769, 2.968, 46.614]], "species": ["Sn", "Sn", "Sn", "Sn", "Sn", "Sn", "Sn", "Sn", "Pt", "Pt", "Pt", "Pt", "Sn", "Sn", "Sn", "Sn", "Sn", "Sn", "Sn", "Sn", "Cd", "Te", "Cd", "Cd", "Te", "Te", "Te", "Zn", "Zn", "Te", "Te", "Zn", "Cd", "Te", "Te", "Cd", "Cd", "Te", "Zn", "Te", "Zn", "Te", "Zn", "Te", "Te", "Cd", "Te", "Cd", "Te", "Cd", "Zn", "Te", "Zn", "Te", "Zn", "Te", "Te", "Cd", "Te", "Cd", "Te", "Cd", "Zn", "Te", "Zn", "Te", "Zn", "Te", "Te", "Cd", "Te", "Cd", "Te", "Cd", "Zn", "Te", "Zn", "Te", "Zn", "Te", "Te", "Cd", "Te", "Cd", "Te", "Cd", "Zn", "Zn", "Te", "Zn", "Te", "Te", "Te", "Te", "Cd", "Te", "Cd", "Cd", "Sn", "Sn", "Sn", "Sn", "Sn", "Sn", "Sn", "Pt", "Pt", "Pt", "Pt", "Sn", "Sn", "Sn", "Sn", "Sn", "Sn", "Sn", "Sn", "Sn", "Sn", "Sn", "Sn", "Sn", "Sn", "Sn", "Sn", "Pt", "Pt", "Pt", "Pt", "Sn", "Sn", "Sn", "Sn", "Sn", "Sn", "Sn", "Sn"], "cartesian_positions_angstrom": [[-8.76, 1.713, -20.387], [-12.152, 3.021, -20.328], [-13.358, 6.093, -20.32], [-5.483, 2.978, -20.31], [-2.161, 1.888, -20.251], [-6.449, 6.013, -20.192], [-9.795, 5.013, -20.147], [-3.121, 5.149, -20.142], [-11.116, 0.825, -19.154], [-7.737, 3.796, -18.9], [-4.377, 0.945, -18.848], [-0.941, 3.929, -18.81], [-11.942, 4.989, -17.659], [-9.399, 2.073, -17.404], [-12.91, 1.926, -17.347], [-2.894, 2.658, -17.244], [-6.134, 2.339, -17.221], [-7.73, 5.802, -17.058], [-4.7, 5.302, -17.032], [-1.529, 5.883, -16.918], [-11.179, 3.032, -15.073], [-8.886, 4.795, -14.498], [-6.574, 3.085, -14.473], [-2.306, 3.068, -14.469], [-0.049, 4.836, -14.439], [-4.445, 4.938, -14.115], [-11.163, 1.495, -12.551], [-8.961, 6.361, -12.331], [-13.372, 6.382, -12.279], [-6.73, 1.446, -12.22], [-2.207, 1.452, -12.203], [-4.47, 0.094, -11.997], [-11.16, 3.114, -10.215], [-8.987, 4.93, -10.074], [-13.341, 4.924, -10.051], [-6.757, 3.228, -10.033], [-2.18, 3.239, -10.022], [-4.471, 4.881, -9.911], [-8.964, -0.001, -7.819], [-11.167, 1.502, -7.87], [-4.469, 0.042, -7.762], [-6.724, 1.468, -7.817], [-13.372, 0.004, -7.811], [-2.213, 1.467, -7.815], [-8.936, 4.912, -5.585], [-11.169, 3.188, -5.585], [-4.468, 4.912, -5.585], [-6.702, 3.188, -5.585], [-13.403, 4.912, -5.585], [-2.234, 3.188, -5.585], [-8.936, 0.0, -3.351], [-11.169, 1.464, -3.351], [-4.468, 0.0, -3.351], [-6.702, 1.464, -3.351], [-13.403, 0.0, -3.351], [-2.234, 1.464, -3.351], [-8.936, 4.912, -1.117], [-11.169, 3.188, -1.117], [-4.468, 4.912, -1.117], [-6.702, 3.188, -1.117], [-13.403, 4.912, -1.117], [-2.234, 3.188, -1.117], [-8.936, 0.0, 1.117], [-11.169, 1.464, 1.117], [-4.468, 0.0, 1.117], [-6.702, 1.464, 1.117], [-13.403, 0.0, 1.117], [-2.234, 1.464, 1.117], [-8.936, 4.912, 3.351], [-11.169, 3.188, 3.351], [-4.468, 4.912, 3.351], [-6.702, 3.188, 3.351], [-13.403, 4.912, 3.351], [-2.234, 3.188, 3.351], [-8.936, 0.0, 5.585], [-11.169, 1.464, 5.585], [-4.468, 0.0, 5.585], [-6.702, 1.464, 5.585], [-13.403, 0.0, 5.585], [-2.234, 1.464, 5.585], [-8.944, 4.876, 7.76], [-11.21, 3.204, 7.807], [-4.438, 4.907, 7.798], [-6.676, 3.205, 7.809], [-13.437, 4.916, 7.815], [-2.228, 3.134, 7.879], [-8.972, 0.025, 9.911], [-4.462, 0.032, 9.998], [-6.722, 1.438, 9.998], [-0.022, -0.001, 10.05], [-11.199, 1.457, 10.013], [-2.234, 1.478, 10.179], [-4.491, 4.759, 12.077], [-8.951, 5.038, 12.177], [-6.853, 3.129, 12.227], [-13.371, 4.82, 12.214], [-11.021, 3.093, 12.286], [-2.232, 3.033, 12.611], [-5.279, 5.697, 14.731], [-10.516, 1.697, 14.825], [-6.956, 2.049, 14.866], [-3.554, 1.813, 14.932], [-0.269, 2.336, 14.938], [-12.862, 5.847, 15.012], [-9.358, 4.703, 15.22], [-5.16, 3.549, 16.401], [-11.806, 3.754, 16.476], [-8.616, 0.621, 16.521], [-1.646, 0.65, 16.633], [-3.853, 5.736, 17.635], [-7.247, 4.798, 17.684], [-0.648, 4.81, 17.842], [-2.927, 2.717, 17.867], [-6.253, 1.464, 17.841], [-9.59, 2.76, 17.885], [-10.703, 5.897, 17.934], [-12.879, 1.656, 17.975], [-3.006, 5.846, 20.603], [-9.606, 5.881, 20.692], [-13.022, 4.758, 20.664], [-6.293, 4.769, 20.602], [-4.015, 2.678, 20.68], [-10.71, 2.684, 20.68], [-0.698, 1.558, 20.706], [-7.344, 1.579, 20.655], [-1.804, 3.714, 22.128], [-8.493, 3.712, 22.12], [-11.862, 0.527, 22.129], [-5.148, 0.548, 22.116], [-4.018, 4.757, 23.516], [-10.728, 4.741, 23.513], [-0.698, 5.879, 23.527], [-7.354, 5.864, 23.505], [-2.961, 1.577, 23.587], [-9.644, 1.559, 23.575], [-12.985, 2.684, 23.549], [-6.287, 2.683, 23.566]]}}, {"contact_face": "(010)", "contact_strains_percent": [4.2, -1.5], "area_angstrom2": 85.5, "formula": "Cd21Pt12Sn46Te39Zn18", "electron_barrier_eV": 0.72, "hole_barrier_eV": 0.76, "interface_energy_J_per_m2": 0.5, "k_mesh": [4, 2, 1], "largest_force_eV_per_angstrom": 0.092, "relaxation_settled": true, "thickest_mixed_layer_angstrom": 0.0, "contact_atoms": 58, "contact_atoms_over_3.6_angstrom_from_the_semiconductors": 44, "structure_from_the_learned_potential": {"lattice_angstrom": [[0.0, 6.376, 0.0], [-13.403, 0.0, 0.0], [-1.343, -0.029, 46.451]], "species": ["Sn", "Sn", "Sn", "Sn", "Sn", "Sn", "Sn", "Sn", "Pt", "Pt", "Pt", "Pt", "Sn", "Sn", "Sn", "Sn", "Sn", "Sn", "Sn", "Cd", "Cd", "Te", "Cd", "Te", "Te", "Te", "Zn", "Zn", "Te", "Te", "Zn", "Cd", "Te", "Te", "Cd", "Cd", "Te", "Zn", "Te", "Zn", "Te", "Zn", "Te", "Te", "Cd", "Te", "Cd", "Te", "Cd", "Zn", "Te", "Zn", "Te", "Zn", "Te", "Te", "Cd", "Te", "Cd", "Te", "Cd", "Zn", "Te", "Zn", "Te", "Zn", "Te", "Te", "Cd", "Te", "Cd", "Te", "Cd", "Zn", "Te", "Zn", "Te", "Zn", "Te", "Te", "Cd", "Te", "Cd", "Te", "Cd", "Zn", "Zn", "Te", "Zn", "Te", "Te", "Te", "Te", "Cd", "Te", "Cd", "Cd", "Sn", "Sn", "Sn", "Sn", "Sn", "Sn", "Sn", "Pt", "Pt", "Pt", "Pt", "Sn", "Sn", "Sn", "Sn", "Sn", "Sn", "Sn", "Sn", "Sn", "Sn", "Sn", "Sn", "Sn", "Sn", "Sn", "Sn", "Pt", "Pt", "Pt", "Pt", "Sn", "Sn", "Sn", "Sn", "Sn", "Sn", "Sn", "Sn"], "cartesian_positions_angstrom": [[-9.513, 1.654, -20.167], [-11.642, 5.902, -20.15], [-2.717, 1.495, -20.072], [-12.76, 2.752, -20.091], [-6.066, 2.738, -20.053], [-8.299, 4.793, -20.062], [-1.682, 4.811, -19.938], [-5.066, 5.786, -19.822], [-7.327, 0.636, -18.858], [-0.358, 0.622, -18.756], [-3.808, 3.587, -18.659], [-10.56, 3.786, -18.685], [-13.052, 4.725, -17.439], [-9.499, 5.853, -17.24], [-8.687, 2.364, -17.188], [-5.383, 1.78, -17.179], [-2.034, 2.037, -17.091], [-11.871, 1.699, -17.049], [-3.552, 5.689, -16.961], [-6.723, 3.038, -14.852], [-11.306, 3.094, -14.51], [-8.984, 4.838, -14.464], [-2.123, 3.138, -14.432], [-13.397, 5.006, -14.393], [-4.477, 4.782, -14.347], [-6.718, 1.484, -12.429], [-8.928, 0.01, -12.282], [-4.49, 0.027, -12.233], [-11.156, 1.46, -12.244], [-2.228, 1.435, -12.221], [-13.379, 0.023, -12.142], [-6.705, 3.151, -10.128], [-8.91, 4.92, -10.059], [-4.496, 4.915, -10.033], [-2.255, 3.207, -10.018], [-11.136, 3.203, -10.018], [-13.397, 4.887, -9.982], [-8.921, -0.003, -7.808], [-11.161, 1.456, -7.813], [-4.484, 0.002, -7.798], [-6.705, 1.479, -7.847], [-13.404, 0.01, -7.786], [-2.244, 1.457, -7.812], [-8.936, 4.912, -5.585], [-11.169, 3.188, -5.585], [-4.468, 4.912, -5.585], [-6.702, 3.188, -5.585], [-13.403, 4.912, -5.585], [-2.234, 3.188, -5.585], [-8.936, 0.0, -3.351], [-11.169, 1.464, -3.351], [-4.468, 0.0, -3.351], [-6.702, 1.464, -3.351], [-13.403, 0.0, -3.351], [-2.234, 1.464, -3.351], [-8.936, 4.912, -1.117], [-11.169, 3.188, -1.117], [-4.468, 4.912, -1.117], [-6.702, 3.188, -1.117], [-13.403, 4.912, -1.117], [-2.234, 3.188, -1.117], [-8.936, 0.0, 1.117], [-11.169, 1.464, 1.117], [-4.468, 0.0, 1.117], [-6.702, 1.464, 1.117], [-13.403, 0.0, 1.117], [-2.234, 1.464, 1.117], [-8.936, 4.912, 3.351], [-11.169, 3.188, 3.351], [-4.468, 4.912, 3.351], [-6.702, 3.188, 3.351], [-13.403, 4.912, 3.351], [-2.234, 3.188, 3.351], [-8.936, 0.0, 5.585], [-11.169, 1.464, 5.585], [-4.468, 0.0, 5.585], [-6.702, 1.464, 5.585], [-13.403, 0.0, 5.585], [-2.234, 1.464, 5.585], [-8.939, 4.873, 7.761], [-11.201, 3.197, 7.802], [-4.431, 4.905, 7.804], [-6.669, 3.2, 7.801], [-13.43, 4.914, 7.826], [-2.221, 3.13, 7.873], [-8.958, 0.014, 9.918], [-4.44, 0.016, 10.007], [-6.706, 1.422, 9.996], [-0.011, -0.0, 10.053], [-11.186, 1.448, 10.021], [-2.219, 1.478, 10.19], [-4.457, 4.765, 12.114], [-8.95, 4.991, 12.162], [-6.819, 3.13, 12.204], [-13.361, 4.825, 12.231], [-11.04, 3.08, 12.29], [-2.213, 3.025, 12.616], [-5.412, 5.657, 14.721], [-10.496, 1.683, 14.823], [-6.918, 2.015, 14.856], [-3.564, 1.752, 14.939], [-0.282, 2.361, 14.969], [-12.846, 5.843, 15.011], [-9.296, 4.71, 15.212], [-11.793, 3.764, 16.455], [-5.14, 3.562, 16.424], [-8.592, 0.61, 16.526], [-1.616, 0.61, 16.623], [-3.884, 5.768, 17.574], [-7.27, 4.789, 17.701], [-0.653, 4.766, 17.829], [-2.886, 2.711, 17.817], [-6.237, 1.47, 17.839], [-9.598, 2.735, 17.866], [-10.709, 5.881, 17.917], [-12.838, 1.628, 17.94], [-9.572, 1.582, 20.683], [-2.93, 1.616, 20.658], [-6.243, 2.656, 20.666], [-12.938, 2.682, 20.719], [-10.716, 4.79, 20.704], [-4.009, 4.835, 20.588], [-7.347, 5.791, 20.643], [-0.696, 5.861, 20.666], [-8.496, 3.716, 22.129], [-1.794, 3.716, 22.089], [-11.847, 0.535, 22.112], [-5.146, 0.524, 22.108], [-10.758, 2.682, 23.504], [-4.048, 2.656, 23.55], [-7.366, 1.61, 23.554], [-0.727, 1.577, 23.537], [-9.603, 5.855, 23.557], [-2.952, 5.784, 23.576], [-6.287, 4.828, 23.626], [-12.985, 4.787, 23.519]]}, "structure_relaxed_in_r2scan": {"lattice_angstrom": [[0.0, 6.376, 0.0], [-13.403, 0.0, 0.0], [-1.302, -0.01, 46.503]], "species": ["Sn", "Sn", "Sn", "Sn", "Sn", "Sn", "Sn", "Sn", "Pt", "Pt", "Pt", "Pt", "Sn", "Sn", "Sn", "Sn", "Sn", "Sn", "Sn", "Cd", "Cd", "Te", "Cd", "Te", "Te", "Te", "Zn", "Zn", "Te", "Te", "Zn", "Cd", "Te", "Te", "Cd", "Cd", "Te", "Zn", "Te", "Zn", "Te", "Zn", "Te", "Te", "Cd", "Te", "Cd", "Te", "Cd", "Zn", "Te", "Zn", "Te", "Zn", "Te", "Te", "Cd", "Te", "Cd", "Te", "Cd", "Zn", "Te", "Zn", "Te", "Zn", "Te", "Te", "Cd", "Te", "Cd", "Te", "Cd", "Zn", "Te", "Zn", "Te", "Zn", "Te", "Te", "Cd", "Te", "Cd", "Te", "Cd", "Zn", "Zn", "Te", "Zn", "Te", "Te", "Te", "Te", "Cd", "Te", "Cd", "Cd", "Sn", "Sn", "Sn", "Sn", "Sn", "Sn", "Sn", "Pt", "Pt", "Pt", "Pt", "Sn", "Sn", "Sn", "Sn", "Sn", "Sn", "Sn", "Sn", "Sn", "Sn", "Sn", "Sn", "Sn", "Sn", "Sn", "Sn", "Pt", "Pt", "Pt", "Pt", "Sn", "Sn", "Sn", "Sn", "Sn", "Sn", "Sn", "Sn"], "cartesian_positions_angstrom": [[-9.501, 1.642, -20.188], [-11.651, 5.901, -20.18], [-2.71, 1.492, -20.109], [-12.777, 2.767, -20.15], [-6.049, 2.714, -20.1], [-8.319, 4.819, -20.087], [-1.708, 4.823, -19.956], [-5.103, 5.732, -19.893], [-7.316, 0.651, -18.869], [-0.354, 0.635, -18.777], [-3.803, 3.557, -18.65], [-10.563, 3.753, -18.716], [-13.011, 4.728, -17.471], [-9.522, 5.837, -17.242], [-8.693, 2.336, -17.18], [-5.404, 1.825, -17.182], [-2.02, 2.029, -17.112], [-11.874, 1.718, -17.065], [-3.672, 5.701, -16.991], [-6.711, 3.072, -14.86], [-11.336, 3.115, -14.524], [-8.985, 4.846, -14.451], [-2.087, 3.155, -14.481], [-13.396, 5.062, -14.409], [-4.452, 4.798, -14.322], [-6.703, 1.511, -12.436], [-8.918, 0.036, -12.29], [-4.469, 0.068, -12.235], [-11.148, 1.488, -12.248], [-2.21, 1.478, -12.233], [-13.371, 0.041, -12.137], [-6.698, 3.175, -10.145], [-8.899, 4.947, -10.06], [-4.488, 4.941, -10.034], [-2.252, 3.232, -10.032], [-11.127, 3.229, -10.032], [-13.388, 4.91, -9.978], [-8.913, 0.01, -7.809], [-11.152, 1.471, -7.822], [-4.478, 0.016, -7.799], [-6.697, 1.494, -7.855], [-13.398, 0.028, -7.785], [-2.238, 1.473, -7.82], [-8.936, 4.912, -5.585], [-11.169, 3.188, -5.585], [-4.468, 4.912, -5.585], [-6.702, 3.188, -5.585], [-13.403, 4.912, -5.585], [-2.234, 3.188, -5.585], [-8.936, 0.0, -3.351], [-11.169, 1.464, -3.351], [-4.468, 0.0, -3.351], [-6.702, 1.464, -3.351], [-13.403, 0.0, -3.351], [-2.234, 1.464, -3.351], [-8.936, 4.912, -1.117], [-11.169, 3.188, -1.117], [-4.468, 4.912, -1.117], [-6.702, 3.188, -1.117], [-13.403, 4.912, -1.117], [-2.234, 3.188, -1.117], [-8.936, 0.0, 1.117], [-11.169, 1.464, 1.117], [-4.468, 0.0, 1.117], [-6.702, 1.464, 1.117], [-13.403, 0.0, 1.117], [-2.234, 1.464, 1.117], [-8.936, 4.912, 3.351], [-11.169, 3.188, 3.351], [-4.468, 4.912, 3.351], [-6.702, 3.188, 3.351], [-13.403, 4.912, 3.351], [-2.234, 3.188, 3.351], [-8.936, 0.0, 5.585], [-11.169, 1.464, 5.585], [-4.468, 0.0, 5.585], [-6.702, 1.464, 5.585], [-13.403, 0.0, 5.585], [-2.234, 1.464, 5.585], [-8.945, 4.872, 7.755], [-11.212, 3.205, 7.804], [-4.438, 4.909, 7.802], [-6.673, 3.207, 7.804], [-13.438, 4.919, 7.821], [-2.229, 3.136, 7.878], [-8.969, 0.02, 9.9], [-4.462, 0.043, 9.996], [-6.724, 1.446, 9.996], [-0.023, 0.01, 10.048], [-11.194, 1.458, 10.011], [-2.233, 1.489, 10.185], [-4.492, 4.77, 12.076], [-8.949, 5.039, 12.165], [-6.859, 3.129, 12.233], [-13.362, 4.82, 12.202], [-11.01, 3.094, 12.279], [-2.231, 3.049, 12.604], [-5.272, 5.68, 14.736], [-10.486, 1.694, 14.812], [-6.928, 1.996, 14.856], [-3.546, 1.808, 14.921], [-0.263, 2.32, 14.929], [-12.834, 5.818, 14.989], [-9.349, 4.708, 15.219], [-11.797, 3.733, 16.463], [-5.15, 3.535, 16.392], [-8.603, 0.615, 16.522], [-1.638, 0.626, 16.61], [-3.85, 5.709, 17.637], [-7.246, 4.8, 17.696], [-0.638, 4.796, 17.835], [-2.906, 2.688, 17.84], [-6.244, 1.471, 17.851], [-9.581, 2.747, 17.89], [-10.706, 5.88, 17.923], [-12.856, 1.617, 17.93], [-9.569, 1.572, 20.696], [-2.91, 1.595, 20.67], [-6.225, 2.653, 20.679], [-12.928, 2.673, 20.702], [-10.675, 4.769, 20.674], [-3.975, 4.823, 20.622], [-7.322, 5.791, 20.63], [-0.651, 5.837, 20.692], [-8.472, 3.706, 22.127], [-1.771, 3.705, 22.108], [-11.823, 0.526, 22.12], [-5.121, 0.527, 22.118], [-10.717, 2.672, 23.537], [-4.023, 2.654, 23.558], [-7.333, 1.598, 23.57], [-0.677, 1.572, 23.542], [-9.594, 5.834, 23.552], [-2.924, 5.789, 23.609], [-6.276, 4.829, 23.618], [-12.97, 4.772, 23.569]]}}, {"contact_face": "(110)", "contact_strains_percent": [1.6, -0.9], "area_angstrom2": 85.5, "formula": "Cd20Pt10Sn37Te39Zn18", "electron_barrier_eV": 0.77, "hole_barrier_eV": 0.71, "interface_energy_J_per_m2": 0.57, "rough_electron_barriers_at_the_semiconductors_upper_and_lower_faces_from_the_field_in_its_middle_eV": [0.84, 0.69], "k_mesh": [4, 2, 1], "largest_force_eV_per_angstrom": 0.069, "relaxation_settled": true, "thickest_mixed_layer_angstrom": 0.0, "contact_atoms": 47, "contact_atoms_over_3.6_angstrom_from_the_semiconductors": 33, "structure_from_the_learned_potential": {"lattice_angstrom": [[0.0, 6.376, 0.0], [-13.403, 0.0, 0.0], [-4.861, 0.09, 42.534]], "species": ["Sn", "Sn", "Sn", "Sn", "Pt", "Pt", "Sn", "Sn", "Sn", "Sn", "Pt", "Sn", "Pt", "Sn", "Sn", "Sn", "Cd", "Sn", "Cd", "Te", "Te", "Te", "Te", "Te", "Te", "Zn", "Zn", "Zn", "Cd", "Cd", "Te", "Te", "Te", "Cd", "Zn", "Te", "Zn", "Te", "Zn", "Te", "Te", "Cd", "Te", "Cd", "Te", "Cd", "Zn", "Te", "Zn", "Te", "Zn", "Te", "Te", "Cd", "Te", "Cd", "Te", "Cd", "Zn", "Te", "Zn", "Te", "Zn", "Te", "Te", "Cd", "Te", "Cd", "Te", "Cd", "Zn", "Te", "Zn", "Te", "Zn", "Te", "Te", "Cd", "Te", "Cd", "Te", "Cd", "Zn", "Zn", "Te", "Zn", "Te", "Te", "Te", "Te", "Te", "Cd", "Cd", "Cd", "Sn", "Sn", "Sn", "Sn", "Pt", "Pt", "Sn", "Sn", "Sn", "Sn", "Pt", "Pt", "Sn", "Sn", "Sn", "Sn", "Sn", "Sn", "Sn", "Sn", "Sn", "Sn", "Pt", "Pt", "Sn", "Sn", "Sn", "Sn", "Sn", "Sn"], "cartesian_positions_angstrom": [[-4.878, 0.929, -19.957], [-11.631, 0.942, -19.833], [-1.899, 0.796, -19.606], [-8.598, 0.873, -19.635], [-6.76, 5.2, -19.845], [-13.466, 5.148, -19.64], [-9.06, 4.174, -18.363], [-2.512, 4.034, -18.244], [-5.843, 3.341, -17.935], [-12.725, 3.173, -17.857], [-8.012, 1.964, -17.241], [-6.269, -0.024, -17.29], [-1.508, 1.797, -17.156], [-13.013, 6.254, -16.926], [-3.409, 0.035, -16.61], [-9.925, 0.203, -16.614], [-6.84, 3.042, -14.954], [-11.124, 2.93, -14.96], [-2.148, 2.837, -14.748], [-4.361, 4.687, -14.364], [-13.373, 4.762, -14.298], [-9.046, 4.899, -14.324], [-6.675, 1.47, -12.486], [-2.215, 1.402, -12.291], [-11.185, 1.544, -12.281], [-4.445, 6.311, -12.252], [-13.373, 6.367, -12.169], [-8.948, 0.088, -12.158], [-6.685, 3.128, -10.17], [-2.242, 3.176, -10.084], [-4.484, 4.892, -10.022], [-8.891, 4.921, -10.018], [-0.003, 4.903, -9.98], [-11.146, 3.242, -10.006], [-8.909, 0.009, -7.79], [-11.158, 1.462, -7.824], [-4.476, 0.0, -7.801], [-6.697, 1.486, -7.856], [-13.41, 0.022, -7.781], [-2.242, 1.47, -7.827], [-8.936, 4.912, -5.585], [-11.169, 3.188, -5.585], [-4.468, 4.912, -5.585], [-6.702, 3.188, -5.585], [-13.403, 4.912, -5.585], [-2.234, 3.188, -5.585], [-8.936, 0.0, -3.351], [-11.169, 1.464, -3.351], [-4.468, 0.0, -3.351], [-6.702, 1.464, -3.351], [-13.403, 0.0, -3.351], [-2.234, 1.464, -3.351], [-8.936, 4.912, -1.117], [-11.169, 3.188, -1.117], [-4.468, 4.912, -1.117], [-6.702, 3.188, -1.117], [-13.403, 4.912, -1.117], [-2.234, 3.188, -1.117], [-8.936, 0.0, 1.117], [-11.169, 1.464, 1.117], [-4.468, 0.0, 1.117], [-6.702, 1.464, 1.117], [-13.403, 0.0, 1.117], [-2.234, 1.464, 1.117], [-8.936, 4.912, 3.351], [-11.169, 3.188, 3.351], [-4.468, 4.912, 3.351], [-6.702, 3.188, 3.351], [-13.403, 4.912, 3.351], [-2.234, 3.188, 3.351], [-8.936, 0.0, 5.585], [-11.169, 1.464, 5.585], [-4.468, 0.0, 5.585], [-6.702, 1.464, 5.585], [-13.403, 0.0, 5.585], [-2.234, 1.464, 5.585], [-8.944, 4.882, 7.774], [-11.169, 3.157, 7.861], [-4.442, 4.869, 7.756], [-6.702, 3.171, 7.841], [-13.399, 4.904, 7.791], [-2.208, 3.141, 7.872], [-13.339, 0.093, 9.922], [-4.429, -0.022, 9.936], [-6.709, 1.348, 10.003], [-8.98, 6.31, 10.004], [-11.125, 1.52, 10.181], [-2.22, 1.497, 10.188], [-4.509, 4.705, 12.01], [-9.025, 4.62, 12.07], [-13.283, 4.967, 12.104], [-6.73, 2.896, 12.354], [-2.065, 3.132, 12.591], [-11.452, 2.875, 12.8], [-11.975, 0.225, 14.244], [-5.12, 0.088, 14.266], [-8.929, 6.286, 14.513], [-2.168, 0.108, 14.794], [-0.386, 2.129, 14.745], [-7.06, 1.823, 14.802], [-9.303, 3.162, 15.426], [-2.63, 3.399, 15.558], [-6.084, 4.084, 15.875], [-12.862, 4.287, 16.035], [-8.475, 5.186, 17.18], [-1.769, 5.325, 17.393], [-13.35, 1.016, 17.186], [-6.62, 0.851, 17.249], [-3.633, 1.042, 17.516], [-10.307, 0.992, 17.44], [-4.176, 4.172, 18.334], [-10.815, 4.15, 18.253], [-1.047, 3.204, 18.985], [-7.698, 3.156, 18.898], [-1.532, -0.013, 19.954], [-8.211, -0.056, 19.793], [-3.35, 2.102, 20.1], [-10.038, 2.077, 20.017], [-5.178, -0.023, 20.318], [-11.888, -0.014, 20.151], [-5.689, 3.164, 21.233], [-12.36, 3.169, 21.144], [-2.557, 4.159, 21.897], [-9.225, 4.146, 21.79]]}, "structure_relaxed_in_r2scan": {"lattice_angstrom": [[0.0, 6.376, 0.0], [-13.403, 0.0, 0.0], [-4.882, 0.076, 42.525]], "species": ["Sn", "Sn", "Sn", "Sn", "Pt", "Pt", "Sn", "Sn", "Sn", "Sn", "Pt", "Sn", "Pt", "Sn", "Sn", "Sn", "Cd", "Sn", "Cd", "Te", "Te", "Te", "Te", "Te", "Te", "Zn", "Zn", "Zn", "Cd", "Cd", "Te", "Te", "Te", "Cd", "Zn", "Te", "Zn", "Te", "Zn", "Te", "Te", "Cd", "Te", "Cd", "Te", "Cd", "Zn", "Te", "Zn", "Te", "Zn", "Te", "Te", "Cd", "Te", "Cd", "Te", "Cd", "Zn", "Te", "Zn", "Te", "Zn", "Te", "Te", "Cd", "Te", "Cd", "Te", "Cd", "Zn", "Te", "Zn", "Te", "Zn", "Te", "Te", "Cd", "Te", "Cd", "Te", "Cd", "Zn", "Zn", "Te", "Zn", "Te", "Te", "Te", "Te", "Te", "Cd", "Cd", "Cd", "Sn", "Sn", "Sn", "Sn", "Pt", "Pt", "Sn", "Sn", "Sn", "Sn", "Pt", "Pt", "Sn", "Sn", "Sn", "Sn", "Sn", "Sn", "Sn", "Sn", "Sn", "Sn", "Pt", "Pt", "Sn", "Sn", "Sn", "Sn", "Sn", "Sn"], "cartesian_positions_angstrom": [[-4.79, 0.88, -19.93], [-11.594, 0.939, -19.84], [-1.808, 0.813, -19.563], [-8.578, 0.854, -19.648], [-6.757, 5.153, -19.815], [-13.42, 5.109, -19.598], [-9.046, 4.178, -18.363], [-2.468, 4.083, -18.22], [-5.803, 3.332, -17.869], [-12.653, 3.093, -17.884], [-8.018, 1.951, -17.244], [-6.234, -0.0, -17.352], [-1.471, 1.819, -17.121], [-13.005, 6.236, -16.929], [-3.426, 0.071, -16.564], [-9.937, 0.184, -16.623], [-6.868, 3.074, -14.957], [-11.19, 2.897, -15.011], [-2.223, 2.836, -14.748], [-4.399, 4.705, -14.338], [-13.412, 4.762, -14.321], [-9.117, 4.867, -14.327], [-6.706, 1.466, -12.497], [-2.23, 1.412, -12.278], [-11.196, 1.546, -12.299], [-4.458, 6.328, -12.244], [-13.382, 6.371, -12.189], [-8.98, 0.076, -12.162], [-6.698, 3.13, -10.193], [-2.252, 3.188, -10.091], [-4.498, 4.896, -10.017], [-8.903, 4.919, -10.012], [-0.01, 4.908, -9.986], [-11.159, 3.24, -10.025], [-8.912, 0.014, -7.792], [-11.16, 1.466, -7.827], [-4.483, 0.006, -7.802], [-6.7, 1.496, -7.863], [-13.414, 0.026, -7.786], [-2.247, 1.476, -7.829], [-8.936, 4.912, -5.585], [-11.169, 3.188, -5.585], [-4.468, 4.912, -5.585], [-6.702, 3.188, -5.585], [-13.403, 4.912, -5.585], [-2.234, 3.188, -5.585], [-8.936, 0.0, -3.351], [-11.169, 1.464, -3.351], [-4.468, 0.0, -3.351], [-6.702, 1.464, -3.351], [-13.403, 0.0, -3.351], [-2.234, 1.464, -3.351], [-8.936, 4.912, -1.117], [-11.169, 3.188, -1.117], [-4.468, 4.912, -1.117], [-6.702, 3.188, -1.117], [-13.403, 4.912, -1.117], [-2.234, 3.188, -1.117], [-8.936, 0.0, 1.117], [-11.169, 1.464, 1.117], [-4.468, 0.0, 1.117], [-6.702, 1.464, 1.117], [-13.403, 0.0, 1.117], [-2.234, 1.464, 1.117], [-8.936, 4.912, 3.351], [-11.169, 3.188, 3.351], [-4.468, 4.912, 3.351], [-6.702, 3.188, 3.351], [-13.403, 4.912, 3.351], [-2.234, 3.188, 3.351], [-8.936, 0.0, 5.585], [-11.169, 1.464, 5.585], [-4.468, 0.0, 5.585], [-6.702, 1.464, 5.585], [-13.403, 0.0, 5.585], [-2.234, 1.464, 5.585], [-8.94, 4.889, 7.779], [-11.161, 3.163, 7.86], [-4.44, 4.871, 7.752], [-6.706, 3.174, 7.848], [-13.396, 4.901, 7.782], [-2.211, 3.148, 7.872], [-13.323, 0.092, 9.91], [-4.422, -0.004, 9.925], [-6.704, 1.353, 10.004], [-8.982, 6.312, 10.027], [-11.124, 1.528, 10.161], [-2.198, 1.504, 10.182], [-4.474, 4.725, 11.99], [-9.025, 4.611, 12.088], [-13.268, 5.011, 12.128], [-6.692, 2.931, 12.339], [-2.033, 3.135, 12.592], [-11.53, 2.828, 12.808], [-11.941, 0.217, 14.263], [-5.103, 0.16, 14.199], [-8.915, 6.278, 14.532], [-2.214, 0.114, 14.878], [-0.391, 2.101, 14.733], [-7.082, 1.871, 14.781], [-9.35, 3.147, 15.426], [-2.65, 3.384, 15.527], [-6.101, 4.162, 15.839], [-12.864, 4.284, 16.031], [-8.476, 5.153, 17.181], [-1.764, 5.287, 17.381], [-13.351, 1.003, 17.186], [-6.674, 0.869, 17.206], [-3.677, 1.026, 17.501], [-10.32, 0.995, 17.448], [-4.174, 4.133, 18.299], [-10.835, 4.111, 18.258], [-1.013, 3.191, 18.986], [-7.715, 3.148, 18.952], [-1.504, -0.032, 19.927], [-8.199, -0.067, 19.747], [-3.335, 2.091, 20.063], [-10.055, 2.061, 20.064], [-5.17, -0.038, 20.366], [-11.877, -0.054, 20.186], [-5.666, 3.142, 21.208], [-12.394, 3.138, 21.141], [-2.519, 4.132, 21.873], [-9.229, 4.086, 21.832]]}}, {"contact_face": "(110)", "contact_strains_percent": [4.2, -3.4], "area_angstrom2": 85.5, "formula": "Cd20Pt10Sn38Te39Zn18", "electron_barrier_eV": 0.61, "hole_barrier_eV": 0.86, "interface_energy_J_per_m2": 0.61, "k_mesh": [4, 2, 1], "largest_force_eV_per_angstrom": 0.092, "relaxation_settled": true, "thickest_mixed_layer_angstrom": 0.0, "contact_atoms": 48, "contact_atoms_over_3.6_angstrom_from_the_semiconductors": 34, "structure_from_the_learned_potential": {"lattice_angstrom": [[0.0, 6.376, 0.0], [-13.403, 0.0, 0.0], [6.359, -2.601, 43.118]], "species": ["Sn", "Pt", "Sn", "Pt", "Sn", "Sn", "Sn", "Sn", "Pt", "Sn", "Pt", "Sn", "Sn", "Sn", "Cd", "Te", "Cd", "Cd", "Te", "Te", "Te", "Te", "Zn", "Te", "Zn", "Zn", "Cd", "Cd", "Cd", "Te", "Te", "Te", "Zn", "Te", "Zn", "Te", "Zn", "Te", "Te", "Cd", "Te", "Cd", "Te", "Cd", "Zn", "Te", "Zn", "Te", "Zn", "Te", "Te", "Cd", "Te", "Cd", "Te", "Cd", "Zn", "Te", "Zn", "Te", "Zn", "Te", "Te", "Cd", "Te", "Cd", "Te", "Cd", "Zn", "Te", "Zn", "Te", "Zn", "Te", "Te", "Cd", "Te", "Cd", "Te", "Cd", "Zn", "Zn", "Te", "Zn", "Te", "Te", "Te", "Te", "Te", "Cd", "Cd", "Sn", "Sn", "Sn", "Sn", "Pt", "Pt", "Sn", "Sn", "Sn", "Sn", "Sn", "Sn", "Sn", "Sn", "Pt", "Pt", "Sn", "Sn", "Sn", "Sn", "Sn", "Sn", "Sn", "Sn", "Pt", "Pt", "Sn", "Sn", "Sn", "Sn", "Sn", "Sn", "Sn", "Sn"], "cartesian_positions_angstrom": [[-4.38, 4.076, -19.732], [-13.098, 2.349, -19.736], [-10.915, 4.045, -19.513], [-6.481, 2.313, -19.662], [-0.937, 4.592, -18.334], [-7.588, 4.61, -18.21], [-1.706, 1.417, -17.782], [-8.546, 1.585, -17.794], [-3.218, 3.554, -17.402], [-12.123, 2.108, -17.149], [-9.962, 3.815, -17.023], [-5.456, 2.066, -17.045], [-4.966, 5.524, -16.845], [-12.022, 5.566, -16.766], [-2.229, 3.17, -14.882], [-8.785, 4.914, -14.636], [-6.729, 2.978, -14.608], [-11.026, 3.173, -14.419], [-13.357, 4.838, -14.273], [-4.51, 4.803, -14.097], [-2.227, 1.558, -12.448], [-11.132, 1.393, -12.3], [-8.945, 6.245, -12.268], [-6.768, 1.418, -12.266], [-0.038, 0.076, -12.181], [-4.457, 0.14, -12.098], [-2.223, 3.185, -10.122], [-11.18, 3.161, -10.069], [-6.69, 3.192, -10.054], [-13.4, 4.92, -10.022], [-8.947, 4.871, -10.018], [-4.453, 4.921, -9.988], [-8.938, 0.003, -7.805], [-11.176, 1.46, -7.824], [-4.458, 0.017, -7.776], [-6.703, 1.464, -7.824], [-13.415, 0.006, -7.791], [-2.233, 1.486, -7.851], [-8.936, 4.912, -5.585], [-11.169, 3.188, -5.585], [-4.468, 4.912, -5.585], [-6.702, 3.188, -5.585], [-13.403, 4.912, -5.585], [-2.234, 3.188, -5.585], [-8.936, 0.0, -3.351], [-11.169, 1.464, -3.351], [-4.468, 0.0, -3.351], [-6.702, 1.464, -3.351], [-13.403, 0.0, -3.351], [-2.234, 1.464, -3.351], [-8.936, 4.912, -1.117], [-11.169, 3.188, -1.117], [-4.468, 4.912, -1.117], [-6.702, 3.188, -1.117], [-13.403, 4.912, -1.117], [-2.234, 3.188, -1.117], [-8.936, 0.0, 1.117], [-11.169, 1.464, 1.117], [-4.468, 0.0, 1.117], [-6.702, 1.464, 1.117], [-13.403, 0.0, 1.117], [-2.234, 1.464, 1.117], [-8.936, 4.912, 3.351], [-11.169, 3.188, 3.351], [-4.468, 4.912, 3.351], [-6.702, 3.188, 3.351], [-13.403, 4.912, 3.351], [-2.234, 3.188, 3.351], [-8.936, 0.0, 5.585], [-11.169, 1.464, 5.585], [-4.468, 0.0, 5.585], [-6.702, 1.464, 5.585], [-13.403, 0.0, 5.585], [-2.234, 1.464, 5.585], [-8.972, 4.874, 7.769], [-11.2, 3.126, 7.879], [-4.43, 4.868, 7.751], [-6.708, 3.208, 7.791], [-13.394, 4.916, 7.837], [-2.181, 3.151, 7.851], [-4.428, 0.049, 9.861], [-8.963, -0.012, 9.939], [-6.689, 1.439, 9.988], [-13.395, 6.278, 10.122], [-11.193, 1.452, 10.183], [-2.205, 1.472, 10.168], [-4.464, 4.839, 12.0], [-8.969, 4.959, 12.176], [-0.008, 4.735, 12.336], [-6.776, 3.162, 12.279], [-10.988, 2.852, 12.686], [-2.43, 2.908, 12.864], [-8.047, 0.946, 13.718], [-5.21, 6.341, 14.505], [-12.18, 0.004, 14.704], [-10.214, 1.781, 15.154], [-3.484, 1.909, 15.155], [-5.733, 3.486, 15.26], [-12.297, 3.516, 15.535], [-8.801, 3.975, 16.007], [-1.244, 0.763, 16.25], [-2.09, 3.99, 16.185], [-8.032, 0.892, 16.717], [-4.569, 1.408, 17.577], [-11.268, 1.359, 17.672], [-6.758, 3.098, 17.89], [-0.083, 3.024, 17.964], [-4.499, 4.816, 18.037], [-11.14, 4.813, 18.079], [-1.242, 5.376, 18.943], [-7.906, 5.318, 19.021], [-2.323, 2.324, 19.415], [-9.005, 2.33, 19.477], [-5.654, 2.89, 20.436], [-12.387, 2.882, 20.482], [-3.422, 4.584, 20.651], [-10.13, 4.58, 20.643], [-5.627, 6.31, 20.839], [-12.407, 6.26, 20.849], [-2.292, 0.458, 21.888], [-8.982, 0.447, 21.87], [-1.25, 3.799, 22.375], [-7.902, 3.827, 22.35], [-4.463, 4.42, 23.266], [-11.193, 4.468, 23.257]]}, "structure_relaxed_in_r2scan": {"lattice_angstrom": [[0.0, 6.376, 0.0], [-13.403, 0.0, 0.0], [6.353, -2.616, 43.062]], "species": ["Sn", "Pt", "Sn", "Pt", "Sn", "Sn", "Sn", "Sn", "Pt", "Sn", "Pt", "Sn", "Sn", "Sn", "Cd", "Te", "Cd", "Cd", "Te", "Te", "Te", "Te", "Zn", "Te", "Zn", "Zn", "Cd", "Cd", "Cd", "Te", "Te", "Te", "Zn", "Te", "Zn", "Te", "Zn", "Te", "Te", "Cd", "Te", "Cd", "Te", "Cd", "Zn", "Te", "Zn", "Te", "Zn", "Te", "Te", "Cd", "Te", "Cd", "Te", "Cd", "Zn", "Te", "Zn", "Te", "Zn", "Te", "Te", "Cd", "Te", "Cd", "Te", "Cd", "Zn", "Te", "Zn", "Te", "Zn", "Te", "Te", "Cd", "Te", "Cd", "Te", "Cd", "Zn", "Zn", "Te", "Zn", "Te", "Te", "Te", "Te", "Te", "Cd", "Cd", "Sn", "Sn", "Sn", "Sn", "Pt", "Pt", "Sn", "Sn", "Sn", "Sn", "Sn", "Sn", "Sn", "Sn", "Pt", "Pt", "Sn", "Sn", "Sn", "Sn", "Sn", "Sn", "Sn", "Sn", "Pt", "Pt", "Sn", "Sn", "Sn", "Sn", "Sn", "Sn", "Sn", "Sn"], "cartesian_positions_angstrom": [[-4.388, 4.112, -19.755], [-13.079, 2.392, -19.718], [-10.885, 4.061, -19.522], [-6.497, 2.336, -19.64], [-0.954, 4.638, -18.346], [-7.586, 4.627, -18.192], [-1.655, 1.402, -17.793], [-8.538, 1.623, -17.828], [-3.227, 3.524, -17.448], [-12.108, 2.102, -17.118], [-9.975, 3.825, -17.007], [-5.456, 2.053, -17.009], [-4.972, 5.501, -16.849], [-12.034, 5.57, -16.803], [-2.249, 3.163, -14.916], [-8.761, 4.913, -14.617], [-6.727, 2.949, -14.604], [-11.004, 3.192, -14.407], [-13.359, 4.828, -14.305], [-4.508, 4.786, -14.101], [-2.223, 1.557, -12.446], [-11.134, 1.386, -12.301], [-8.953, 6.222, -12.265], [-6.764, 1.395, -12.254], [-0.046, 0.06, -12.207], [-4.445, 0.125, -12.113], [-2.224, 3.193, -10.14], [-11.183, 3.16, -10.086], [-6.692, 3.189, -10.078], [-13.4, 4.921, -10.024], [-8.948, 4.865, -10.001], [-4.455, 4.918, -9.981], [-8.937, 0.012, -7.807], [-11.178, 1.466, -7.823], [-4.456, 0.02, -7.783], [-6.699, 1.469, -7.822], [-13.416, 0.008, -7.8], [-2.23, 1.494, -7.855], [-8.936, 4.912, -5.585], [-11.169, 3.188, -5.585], [-4.468, 4.912, -5.585], [-6.702, 3.188, -5.585], [-13.403, 4.912, -5.585], [-2.234, 3.188, -5.585], [-8.936, 0.0, -3.351], [-11.169, 1.464, -3.351], [-4.468, 0.0, -3.351], [-6.702, 1.464, -3.351], [-13.403, 0.0, -3.351], [-2.234, 1.464, -3.351], [-8.936, 4.912, -1.117], [-11.169, 3.188, -1.117], [-4.468, 4.912, -1.117], [-6.702, 3.188, -1.117], [-13.403, 4.912, -1.117], [-2.234, 3.188, -1.117], [-8.936, 0.0, 1.117], [-11.169, 1.464, 1.117], [-4.468, 0.0, 1.117], [-6.702, 1.464, 1.117], [-13.403, 0.0, 1.117], [-2.234, 1.464, 1.117], [-8.936, 4.912, 3.351], [-11.169, 3.188, 3.351], [-4.468, 4.912, 3.351], [-6.702, 3.188, 3.351], [-13.403, 4.912, 3.351], [-2.234, 3.188, 3.351], [-8.936, 0.0, 5.585], [-11.169, 1.464, 5.585], [-4.468, 0.0, 5.585], [-6.702, 1.464, 5.585], [-13.403, 0.0, 5.585], [-2.234, 1.464, 5.585], [-8.967, 4.869, 7.768], [-11.205, 3.124, 7.891], [-4.435, 4.867, 7.741], [-6.707, 3.202, 7.812], [-13.394, 4.911, 7.828], [-2.182, 3.149, 7.863], [-4.425, 0.06, 9.854], [-8.948, -0.02, 9.95], [-6.691, 1.453, 10.017], [-13.402, 6.248, 10.139], [-11.192, 1.428, 10.164], [-2.192, 1.463, 10.151], [-4.431, 4.841, 11.993], [-8.962, 4.959, 12.188], [-0.031, 4.689, 12.354], [-6.75, 3.184, 12.341], [-10.974, 2.807, 12.686], [-2.426, 2.874, 12.864], [-8.06, 0.938, 13.74], [-5.168, 6.318, 14.518], [-12.251, 0.074, 14.693], [-10.225, 1.819, 15.15], [-3.457, 1.904, 15.166], [-5.69, 3.466, 15.216], [-12.244, 3.625, 15.579], [-8.773, 3.984, 16.057], [-1.227, 0.793, 16.313], [-2.063, 4.015, 16.175], [-8.106, 0.846, 16.746], [-4.574, 1.412, 17.598], [-11.286, 1.358, 17.651], [-6.775, 3.077, 17.846], [-0.09, 2.995, 17.965], [-4.514, 4.782, 17.987], [-11.178, 4.813, 18.132], [-1.282, 5.35, 18.929], [-7.906, 5.303, 19.051], [-2.311, 2.296, 19.439], [-8.993, 2.3, 19.444], [-5.654, 2.893, 20.414], [-12.36, 2.87, 20.489], [-3.415, 4.591, 20.632], [-10.103, 4.578, 20.674], [-5.617, 6.301, 20.792], [-12.456, 6.229, 20.823], [-2.285, 0.488, 21.873], [-8.942, 0.485, 21.842], [-1.277, 3.756, 22.338], [-7.892, 3.836, 22.307], [-4.457, 4.449, 23.238], [-11.223, 4.505, 23.278]]}}], "notes_on_the_results": {"notes": ["the search could add or remove atoms at the chemical potentials given, as if from a reservoir, and the interface energy includes what that gained; had the two crystals been their only source, with pure elements left over or the alloy's proportions shifted, the same cells would give 0.61 J/m², or less if those elements reacted in turn"]}, "run_times": ["structure search with the learned potential PET-MAD, 5 runs (115 to 137 atoms): 668 to 841 s each on 16 vCPUs (AMD EPYC).", "r²SCAN relaxation in our DFT code, 4 runs (124 to 137 atoms): 155 to 505 s each on 16 vCPUs (AMD EPYC, Intel Xeon).", "r²SCAN single point in our DFT code (137 atoms): 231 s on 60 vCPUs (AMD EPYC).", "r²SCAN single point in our DFT code (136 atoms): 116 s on 60 vCPUs (Intel Xeon).", "r²SCAN single point in our DFT code, 2 runs (124 to 125 atoms): 147 to 256 s each on 16 vCPUs (AMD EPYC, Intel Xeon)."]}